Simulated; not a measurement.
{"formula": "LiSm2OsO6", "space_group": "P2_1/c", "property": "surface energy and band edges", "of": {"face": "(0 0 1)", "terminations": ["2 O, with LiOs at 0.40 Å beneath it as cut", "Sm2O2, with 2 O at 1.51 Å beneath it as cut"]}, "method": {"name": "r²SCAN on a slab", "program": "our DFT code"}, "notes": ["The cut breaks 19.4 Sm–O (2.35 to 2.70 Å), 3.2 Li–O (2.05 Å) and 3.2 Os–O (1.96 Å) bonds per nm², for the two new faces together.", "The slab's two sides differ, so its energy and stress are their means, and any pair of numbers is in the order of the terminations.", "The slab is bare and stoichiometric. A learned potential (PET-OMat) chose its cut.", "The values leave out spin–orbit coupling.", "The remaining notes are on the crystal's structure and ground state.", "Sm is calculated as trivalent, with its 4f electrons held in the core, so their moment and levels are left out. Its PAW file is pslibrary's, regenerated with an added f projector that was set by agreement with VASP.", "Sm's empty 4f level may really lie below the conduction band, and narrow the gap.", "A non-collinear magnetic order, of which none was calculated, may be lower.", "With spin–orbit coupling a gap in r²SCAN is usually too narrow, so it needn't be nearer the real one than the gap without.", "The ground state's values with spin–orbit coupling are our DFT code's without it, plus the changes that VASP finds in r²SCAN, since our DFT code can't add it with our PAW files that hold 4f electrons in the core.", "The magnetic orders were compared without spin–orbit coupling, which is strong on Os, and can change which is lowest.", "r²SCAN can choose the wrong magnetic order, or give one to a crystal that really has none."], "caution": "Some of these results are doubtful; see the notes after them.", "values": {"mean_surface_energy_J_per_m2": null, "ionisation_energy_eV": null, "electron_affinity_eV": null}, "structure": {"cell": {"a": 5.367, "b": 5.762, "c": 9.295, "beta": 124.53}, "sites": [["Li", "2a", 0, 0, 0], ["Sm", "4e", 0.2301, 0.0739, 0.7487], ["Os", "2d", 0.5, 0, 0.5], ["O", "4e", 0.1505, 0.1835, 0.4499], ["O", "4e", 0.2669, 0.7097, 0.4442], ["O", "4e", 0.3598, 0.0347, 0.2552]], "relaxed_in": "r²SCAN", "starting_structure": "a calculated one from the Materials Project", "slab": {"atoms": 120, "thickness_A": 23.0, "surface_cell": {"a": 7.87, "b": 7.87, "gamma": 94.1}}}, "ground_state": {"method": "r²SCAN", "program": "our DFT code", "energy_above_hull_meV_per_atom": 0, "magnetic_order_without_4f_moments": "antiferromagnetic"}, "notes_on_the_results": {"notes": ["Those differ slightly, which adds to the error of any difference between the runs, and can by itself fail a check.", "As cut, the slab has an electric field inside, from a polar cut or from charge that passes between its sides, and it wasn't relaxed. Another termination of this face needn't have one. Such a field tilts a slab's levels, and makes its energy depend on its thickness. So its figures are unreliable, and none is given as a value.", "The remaining notes are on the crystal's structure and ground state.", "The ground state's band edges weren't searched for again with spin–orbit coupling, so its gap with that may be too wide.", "Without a U, the gap in r²SCAN of a compound with moments on an open d shell can be several times too narrow."], "on_the_method": {"known_error": "None applies, since it gives no value."}}, "run_times": {"this_property": ["The learned potential PET-OMat, first guess at the structure, which DFT may not use (40 atoms): 9 s on 4 vCPUs (Intel Xeon).", "The learned potential PET-OMat, screening and relaxations of candidate slabs, 4 runs: from 2.2 min (at most 96 atoms, 1 face) to 9.8 min (at most 200 atoms, 9 faces) on 16 vCPUs, summing to 21 min.", "Our DFT code, r²SCAN single point, 16 runs (spin-polarised): from 21 s (40 atoms, 24 k-points) to 9.8 min (200 atoms, 4 k-points, cell with vacuum) on 16 vCPUs (AMD EPYC), summing to 41 min.", "Our DFT code, r²SCAN single point, 2 runs (spin-polarised, cell with vacuum): 15 min (120 atoms, 49 k-points) and 36 min (200 atoms, 30 k-points) on 32 vCPUs.", "Our DFT code, r²SCAN relaxation in a fixed cell, 6 runs (spin-polarised, cell with vacuum): from 97 s (80 atoms, 9 k-points, 6 steps) to 5.3 min (200 atoms, 4 k-points, 5 steps) on 16 vCPUs (AMD EPYC), summing to 21 min.", "Our DFT code, r²SCAN single point with band energies, 4 runs (spin-polarised): from 17 s (40 atoms, 16 k-points, bands at 1 k-point) to 10 min (200 atoms, 4 k-points, bands at 14 k-points, cell with vacuum) on 16 vCPUs (AMD EPYC), summing to 23 min.", "Our DFT code, HSE06 single point with band energies (40 atoms, 16 k-points, bands at 1 k-point, spin-polarised): 6.8 min on 32 vCPUs (AMD EPYC).", "Our DFT code, HSE06 single point, 3 runs (spin-polarised, cell with vacuum): from 50 min (80 atoms, 4 k-points) to 2.1 h (120 atoms, 4 k-points) on 32 vCPUs (AMD EPYC), summing to 4.5 h.", "Our DFT code, r²SCAN single point, with its SCF unconverged (120 atoms, 9 k-points, spin-polarised, cell with vacuum): 30 min on 16 vCPUs (AMD EPYC).", "Our DFT code, r²SCAN single point (120 atoms, 9 k-points, spin-polarised, cell with vacuum): 58 min on 32 vCPUs (AMD EPYC).", "Together these used 244 vCPU-hours.", "These runs were for 6 cuts of its faces together."]}}